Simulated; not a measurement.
{"formula": "Na(CH4ON2)Cl·H2O", "space_group": "C2", "property": "Raman spectrum", "method": {"name": "harmonic modes at Γ, from force constants by displacements in r²SCAN+rVV10, and Born charges and Raman tensors by perturbation theory in r²SCAN, with Placzek's formula for a powder's areas at 532 nm and 300 K, off resonance", "program": "The DFT code, with our own scripts for the modes, their symmetries and their areas", "known_error": "In our tests on 40 insulators, half of 110 measured Raman lines were met within 1.4%, and nine in ten within 7%; the line of largest area was the one that is measured strongest in 8 of 10 crystals (whose spectra we took from memory), and no efficiency was set against a measured one."}, "notes": ["Strongest means of largest area. Widths aren't calculated, and a narrow line may stand taller.", "Only a few kinds of bond are examined in naming a mode's motion, so it may also stretch others.", "Stability away from Γ wasn't calculated.", "The remaining notes are on the crystal's structure and ground state.", "The gap in r²SCAN+rVV10 is typically 20 to 30% too narrow, by our tests."], "structure": {"cell": {"a": 18.275, "b": 5.074, "c": 6.353, "beta": 109.27}, "sites": [["Na", "4c", 0, 0, 0.2379], ["C", "4c", 0.1622, 0.7943, 0.1704], ["O", "2a", 0, 0.3517, 0], ["O", "2b", 0, 0.6836, 0.5], ["O", "4c", 0.0895, 0.8001, 0.0839], ["N", "4c", 0.1976, 0.6233, 0.3338], ["N", "4c", 0.2073, 0.963, 0.105], ["H", "4c", 0.0433, 0.4763, 0.0413], ["H", "4c", 0.0441, 0.563, 0.5461], ["H", "4c", 0.165, 0.4971, 0.389], ["H", "4c", 0.1823, 0.0683, 0.9642], ["H", "4c", 0.2559, 0.6006, 0.3861], ["H", "4c", 0.2343, 0.4527, 0.8289], ["Cl", "4c", 0.117, 0.2161, 0.6066]], "relaxed_in": "r²SCAN+rVV10", "starting_structure": "a measured one from the Crystallography Open Database"}, "values": {"lines_allowed_by_symmetry": 75, "strongest_line_cm-1": 64, "strongest_line_percent_of_area": 25, "strongest_line_efficiency_1e-9_per_cm_per_sr": 110, "total_efficiency_1e-9_per_cm_per_sr": 460, "lines": [{"frequency_cm-1": 64, "symmetry": "A", "area_percent_of_strongest": 100, "kinetic_energy_and_motion": "N 86%; turns CH₄ON₂ groups"}, {"frequency_cm-1": 64, "symmetry": "B", "area_percent_of_strongest": 5, "kinetic_energy_and_motion": "N 76%"}, {"frequency_cm-1": 72, "symmetry": "A", "area_percent_of_strongest": 11, "kinetic_energy_and_motion": "N 54%, Cl 24%"}, {"frequency_cm-1": 76, "symmetry": "B", "area_percent_of_strongest": 13, "kinetic_energy_and_motion": "N 64%, Cl 16%"}, {"frequency_cm-1": 91, "symmetry": "B", "area_percent_of_strongest": "<1", "kinetic_energy_and_motion": "O 37%, Cl 27%, Na 24%"}, {"frequency_cm-1": 91, "symmetry": "A", "area_percent_of_strongest": "<1", "kinetic_energy_and_motion": "Cl 57%, N 17%"}, {"frequency_cm-1": 103, "symmetry": "B", "area_percent_of_strongest": 3, "kinetic_energy_and_motion": "Cl 47%, N 28%"}, {"frequency_cm-1": 106, "symmetry": "A", "area_percent_of_strongest": 8, "kinetic_energy_and_motion": "Na 32%, O 27%, Cl 20%"}, {"frequency_cm-1": 115, "symmetry": "A", "area_percent_of_strongest": 2, "kinetic_energy_and_motion": "Cl 27%, O 26%, Na 25%"}, {"frequency_cm-1": 130, "symmetry": "B", "area_percent_of_strongest": 1, "kinetic_energy_and_motion": "Na 45%, O 26%"}, {"frequency_cm-1": 135, "symmetry": "A", "area_percent_of_strongest": 1, "kinetic_energy_and_motion": "N 35%, Cl 21%, O 21%; shifts CH₄ON₂ groups"}, {"frequency_cm-1": 142, "symmetry": "B", "area_percent_of_strongest": 3, "kinetic_energy_and_motion": "O 43%, Cl 21%"}, {"frequency_cm-1": 153, "symmetry": "B", "area_percent_of_strongest": 2, "kinetic_energy_and_motion": "O 41%, Cl 38%"}, {"frequency_cm-1": 167, "symmetry": "A", "area_percent_of_strongest": "<1", "kinetic_energy_and_motion": "Na 42%, Cl 17%, O 17%"}, {"frequency_cm-1": 167, "symmetry": "B", "area_percent_of_strongest": 1, "kinetic_energy_and_motion": "O 34%, N 23%, Cl 17%"}, {"frequency_cm-1": 171, "symmetry": "A", "area_percent_of_strongest": 3, "kinetic_energy_and_motion": "O 39%, N 24%, Na 23%; turns CH₄ON₂ groups"}, {"frequency_cm-1": 181, "symmetry": "A", "area_percent_of_strongest": 2, "kinetic_energy_and_motion": "Cl 52%"}, {"frequency_cm-1": 184, "symmetry": "B", "area_percent_of_strongest": 1, "kinetic_energy_and_motion": "O 75%; shifts H₂O groups"}, {"frequency_cm-1": 191, "symmetry": "A", "area_percent_of_strongest": 2, "kinetic_energy_and_motion": "Cl 44%, N 18%, O 16%"}, {"frequency_cm-1": 192, "symmetry": "B", "area_percent_of_strongest": 1, "kinetic_energy_and_motion": "O 75%; shifts H₂O groups"}, {"frequency_cm-1": 194, "symmetry": "B", "area_percent_of_strongest": "<1", "kinetic_energy_and_motion": "Na 39%, O 31%, N 16%"}, {"frequency_cm-1": 200, "symmetry": "B", "area_percent_of_strongest": 1, "kinetic_energy_and_motion": "O 39%, Na 28%, Cl 25%"}, {"frequency_cm-1": 206, "symmetry": "B", "area_percent_of_strongest": "<1", "kinetic_energy_and_motion": "Na 34%, O 24%, Cl 17%"}, {"frequency_cm-1": 233, "symmetry": "A", "area_percent_of_strongest": 2, "kinetic_energy_and_motion": "Na 80%"}, {"frequency_cm-1": 266, "symmetry": "B", "area_percent_of_strongest": "<1", "kinetic_energy_and_motion": "Na 60%, O 38%"}, {"frequency_cm-1": 303, "symmetry": "A", "area_percent_of_strongest": "<1", "kinetic_energy_and_motion": "O 80%; shifts H₂O groups"}, {"frequency_cm-1": 339, "symmetry": "A", "area_percent_of_strongest": 1, "kinetic_energy_and_motion": "H 46%, O 28%, Na 19%"}, {"frequency_cm-1": 351, "symmetry": "A", "area_percent_of_strongest": 2, "kinetic_energy_and_motion": "H 48%, O 24%, Na 21%"}, {"frequency_cm-1": 425, "symmetry": "B", "area_percent_of_strongest": "<1", "kinetic_energy_and_motion": "H 88%; bends CH₄ON₂ groups"}, {"frequency_cm-1": 435, "symmetry": "A", "area_percent_of_strongest": 1, "kinetic_energy_and_motion": "H 90%; bends CH₄ON₂ groups"}, {"frequency_cm-1": 478, "symmetry": "B", "area_percent_of_strongest": 4, "kinetic_energy_and_motion": "H 93%; turns H₂O groups"}, {"frequency_cm-1": 511, "symmetry": "B", "area_percent_of_strongest": "<1", "kinetic_energy_and_motion": "H 94%; turns H₂O groups"}, {"frequency_cm-1": 533, "symmetry": "B", "area_percent_of_strongest": 3, "kinetic_energy_and_motion": "H 40%, N 38%; bends CH₄ON₂ groups"}, {"frequency_cm-1": 536, "symmetry": "A", "area_percent_of_strongest": 3, "kinetic_energy_and_motion": "H 77%; turns H₂O groups"}, {"frequency_cm-1": 538, "symmetry": "A", "area_percent_of_strongest": 6, "kinetic_energy_and_motion": "H 59%, N 25%; bends CH₄ON₂ groups"}, {"frequency_cm-1": 565, "symmetry": "B", "area_percent_of_strongest": 2, "kinetic_energy_and_motion": "H 93%; bends CH₄ON₂ groups"}, {"frequency_cm-1": 588, "symmetry": "B", "area_percent_of_strongest": "<1", "kinetic_energy_and_motion": "H 46%, O 28%, N 22%; bends CH₄ON₂ groups"}, {"frequency_cm-1": 589, "symmetry": "A", "area_percent_of_strongest": "<1", "kinetic_energy_and_motion": "O 39%, N 27%, H 26%; bends CH₄ON₂ groups"}, {"frequency_cm-1": 599, "symmetry": "B", "area_percent_of_strongest": 1, "kinetic_energy_and_motion": "H 74%; bends CH₄ON₂ groups"}, {"frequency_cm-1": 615, "symmetry": "A", "area_percent_of_strongest": "<1", "kinetic_energy_and_motion": "H 96%; turns H₂O groups"}, {"frequency_cm-1": 635, "symmetry": "A", "area_percent_of_strongest": 1, "kinetic_energy_and_motion": "H 94%; bends CH₄ON₂ groups"}, {"frequency_cm-1": 645, "symmetry": "B", "area_percent_of_strongest": "<1", "kinetic_energy_and_motion": "H 93%; turns H₂O groups"}, {"frequency_cm-1": 724, "symmetry": "B", "area_percent_of_strongest": 1, "kinetic_energy_and_motion": "H 88%; bends CH₄ON₂ groups"}, {"frequency_cm-1": 728, "symmetry": "A", "area_percent_of_strongest": "<1", "kinetic_energy_and_motion": "H 82%; bends CH₄ON₂ groups"}, {"frequency_cm-1": 780, "symmetry": "A", "area_percent_of_strongest": "<1", "kinetic_energy_and_motion": "C 65%, H 19%; bends CH₄ON₂ groups"}, {"frequency_cm-1": 783, "symmetry": "B", "area_percent_of_strongest": "<1", "kinetic_energy_and_motion": "C 68%, H 16%; bends CH₄ON₂ groups"}, {"frequency_cm-1": 800, "symmetry": "B", "area_percent_of_strongest": 1, "kinetic_energy_and_motion": "H 91%; turns H₂O groups"}, {"frequency_cm-1": 1029, "symmetry": "A", "area_percent_of_strongest": 19, "kinetic_energy_and_motion": "N 61%, H 19%, O 18%; stretches C–N symmetrically"}, {"frequency_cm-1": 1030, "symmetry": "B", "area_percent_of_strongest": 3, "kinetic_energy_and_motion": "N 63%, H 18%, O 17%; stretches C–N symmetrically"}, {"frequency_cm-1": 1069, "symmetry": "A", "area_percent_of_strongest": 1, "kinetic_energy_and_motion": "H 70%, N 26%; bends CH₄ON₂ groups"}, {"frequency_cm-1": 1071, "symmetry": "B", "area_percent_of_strongest": "<1", "kinetic_energy_and_motion": "H 71%, N 26%; bends CH₄ON₂ groups"}, {"frequency_cm-1": 1166, "symmetry": "B", "area_percent_of_strongest": "<1", "kinetic_energy_and_motion": "H 57%, O 23%, N 19%; bends CH₄ON₂ groups"}, {"frequency_cm-1": 1176, "symmetry": "A", "area_percent_of_strongest": 2, "kinetic_energy_and_motion": "H 59%, O 22%, N 18%; bends CH₄ON₂ groups"}, {"frequency_cm-1": 1484, "symmetry": "A", "area_percent_of_strongest": 1, "kinetic_energy_and_motion": "C 53%, H 39%"}, {"frequency_cm-1": 1494, "symmetry": "B", "area_percent_of_strongest": "<1", "kinetic_energy_and_motion": "C 56%, H 34%; stretches C–N antisymmetrically"}, {"frequency_cm-1": 1588, "symmetry": "A", "area_percent_of_strongest": 3, "kinetic_energy_and_motion": "H 63%, C 25%; bends CH₄ON₂ groups"}, {"frequency_cm-1": 1601, "symmetry": "B", "area_percent_of_strongest": "<1", "kinetic_energy_and_motion": "C 48%, H 35%; stretches C–O"}, {"frequency_cm-1": 1616, "symmetry": "B", "area_percent_of_strongest": "<1", "kinetic_energy_and_motion": "H 62%, N 20%, C 17%; bends CH₄ON₂ groups"}, {"frequency_cm-1": 1637, "symmetry": "A", "area_percent_of_strongest": "<1", "kinetic_energy_and_motion": "H 62%, N 23%, C 15%; bends CH₄ON₂ groups"}, {"frequency_cm-1": 1655, "symmetry": "B", "area_percent_of_strongest": "<1", "kinetic_energy_and_motion": "H 66%, C 17%; bends CH₄ON₂ groups"}, {"frequency_cm-1": 1656, "symmetry": "A", "area_percent_of_strongest": 1, "kinetic_energy_and_motion": "H 93%; bends H₂O groups"}, {"frequency_cm-1": 1680, "symmetry": "A", "area_percent_of_strongest": 1, "kinetic_energy_and_motion": "H 65%, C 19%"}, {"frequency_cm-1": 1728, "symmetry": "A", "area_percent_of_strongest": "<1", "kinetic_energy_and_motion": "H 59%, C 25%; bends H₂O groups"}, {"frequency_cm-1": 3429, "symmetry": "B", "area_percent_of_strongest": 3, "kinetic_energy_and_motion": "H 96%; stretches N–H symmetrically"}, {"frequency_cm-1": 3430, "symmetry": "A", "area_percent_of_strongest": 5, "kinetic_energy_and_motion": "H 96%; stretches N–H symmetrically"}, {"frequency_cm-1": 3448, "symmetry": "B", "area_percent_of_strongest": 19, "kinetic_energy_and_motion": "H 96%; stretches N–H symmetrically"}, {"frequency_cm-1": 3467, "symmetry": "A", "area_percent_of_strongest": 59, "kinetic_energy_and_motion": "H 96%; stretches N–H symmetrically"}, {"frequency_cm-1": 3494, "symmetry": "B", "area_percent_of_strongest": 13, "kinetic_energy_and_motion": "H 93%; stretches O–H antisymmetrically"}, {"frequency_cm-1": 3506, "symmetry": "A", "area_percent_of_strongest": 4, "kinetic_energy_and_motion": "H 96%; stretches O–H symmetrically"}, {"frequency_cm-1": 3520, "symmetry": "A", "area_percent_of_strongest": 30, "kinetic_energy_and_motion": "H 96%; stretches O–H symmetrically"}, {"frequency_cm-1": 3529, "symmetry": "B", "area_percent_of_strongest": 11, "kinetic_energy_and_motion": "H 92%; stretches O–H antisymmetrically"}, {"frequency_cm-1": 3559, "symmetry": "A", "area_percent_of_strongest": 11, "kinetic_energy_and_motion": "H 90%; stretches N–H antisymmetrically"}, {"frequency_cm-1": 3566, "symmetry": "B", "area_percent_of_strongest": 4, "kinetic_energy_and_motion": "H 90%; stretches N–H antisymmetrically"}, {"frequency_cm-1": 3573, "symmetry": "A", "area_percent_of_strongest": 8, "kinetic_energy_and_motion": "H 90%; stretches N–H antisymmetrically"}, {"frequency_cm-1": 3604, "symmetry": "B", "area_percent_of_strongest": 5, "kinetic_energy_and_motion": "H 91%; stretches N–H antisymmetrically"}], "optical_modes_by_where_symmetry_allows_them": {"Raman and infrared": "37A + 38B"}, "mean_electronic_permittivity": 2.31}, "ground_state": {"method": "r²SCAN+rVV10", "program": "dft", "energy_above_hull_meV_per_atom": 20, "magnetic_order": "none"}, "notes_on_the_results": {"notes": ["For the three strongest lines, the sites with at least 15% of the kinetic energy are: N1 (57%) and N2 (28%) in the A line at 64 cm⁻¹; H4 (34%), H6 (17%), H5 (17%) and H3 (16%) in the A line at 3467 cm⁻¹; H2 (92%) in the A line at 3520 cm⁻¹. An element's sites are numbered in the structure's order.", "Polar modes are given at their transverse frequencies, with only the Raman area that is scattered within about 15 cm⁻¹ of those. Their longitudinal and oblique waves scatter at other frequencies, up to 3615 cm⁻¹, and are left out of the lines, the total and the shares.", "The remaining notes are on the crystal's structure and ground state.", "Its volume ends 6% smaller than in the measured structure from which it began. The calculation leaves out thermal and zero-point expansion."]}, "run_times": {"this_property": ["r²SCAN+rVV10 finite-difference Γ-point phonons with their ground state (26 atoms, 36 k-points): 4.0 min on 16 vCPUs (AMD EPYC).", "r²SCAN DFPT permittivity and Born charges with their ground state (26 atoms, 36 k-points, further k-points of its own for the field's response): 12 s on 16 vCPUs (AMD EPYC).", "r²SCAN DFPT Raman tensors and χ⁽²⁾ with their ground state (26 atoms, 3×3×3 k-mesh, 100-point k-mesh for the density and further k-points of its own for the field's response): 50 s on 16 vCPUs (AMD EPYC).", "Together these used 80 vCPU-minutes."]}}